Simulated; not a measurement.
{"formula": "GaS", "space_group": "P6_3/mmc", "property": "the band gap in LAK, TASK, mTASK or HLE17, semilocal stand-ins for a hybrid", "method": {"name": "a meta-GGA made for gaps, starting from the crystal as relaxed in r²SCAN+rVV10", "program": "VASP 6.6.1", "settings": {"functional": "HLE17"}, "run_in": "HLE17", "in_general": "Each meta-GGA is self-consistent on the ground state's structure and magnetic order, without spin–orbit coupling. In our tests against measured gaps, mean errors for s–p semiconductors and wide-gap insulators were: TASK +0.1 and −0.5 eV, mTASK +0.4 and +0.5, LAK −0.2 and −2.4, HLE17 −0.3 and −1.7, and r²SCAN −0.6 and −2.5. All were low for oxides with empty d shells, and TASK averaged −0.7 in oxides and fluorides. VASP gives the levels, and our own scripts find the band edges. Any check in GPAW calls Libxc through a wrapper of our own for LAK and HLE17, and makes some of its PAW files afresh.", "caveats": ["HLE17's authors scaled its exchange and correlation empirically, partly to match semiconductors' measured band gaps, and this crystal may have been among those used."]}, "values": {"band_gap_in_HLE17_in_eV": 2.29, "excess_of_the_least_direct_gap_over_the_band_gap_in_HLE17_in_eV": 0}, "structure": {"cell": {"a": 3.579, "c": 15.565}, "sites": [["Ga", "4f", "1/3", "2/3", 0.1717], ["S", "4f", "1/3", "2/3", 0.6029]], "relaxed_in": "r²SCAN+rVV10", "starting_structure": "a measured one from the Crystallography Open Database"}, "notes_on_the_results": {"notes": ["Band gap in HLE17, by VASP, on the structure that r²SCAN+rVV10 gave: 2.29 eV, direct, at Γ.", "Band gap in r²SCAN+rVV10 itself, by our DFT code in the ground state: 1.86 eV, indirect, from Γ to M."]}, "run_times": {"this_calculation": ["VASP, HLE17 ground state and band-edge search (8 atoms, 98 k-points): 88 s on 16 vCPUs (AMD EPYC)."]}}